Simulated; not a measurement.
{"formula": "Y3ZrN4", "space_group": "Cmmm", "property": "electron–phonon coupling and superconductivity", "method": {"name": "Harmonic phonons and their coupling to the electrons by linear response in r²SCAN, without spin–orbit coupling, and then the isotropic Eliashberg equations, with an assumed μ* of 0.13, the conventional value (arXiv:cond-mat/9604124), which we take at the phonons' root mean square energy", "program": "dft", "known_error": "In our tests on 39 superconductors it gave 0.3 to 5.5 times the measured transition temperature, and typically 1.3 times, on 20 its λ was typically 1.5 times the value inferred from experiment, and a few metals that hardly superconduct, or don't, got transitions of up to 12 K."}, "notes": ["The mesh of phonons stands for a supercell 12 Å wide. The electrons' smearing of 0.4 eV, with which the phonons were calculated, can hide a weak charge-density wave. For the sums over the Fermi surface, the phonons and their coupling were interpolated onto a much denser mesh.", "A transition temperature of zero means that none was found down to 0.1 K.", "Our own script gets the gap at 0 K, which is Δ and not 2Δ, from the isotropic transition by Mitrović's fit, the coherence length from that gap, and the penetration depth from λ and the plasma energy, as means over directions for a crystal without defects."], "caution": "Some of these results are doubtful; see the notes after them.", "values": {"electron_phonon_coupling_lambda": 0.34, "lambda_by_the_element_that_moves": {"Y": 0.1, "Zr": 0.04, "N": 0.2}, "three_lowest_branches_share_of_lambda_percent": 9, "most_strongly_coupled_share_of_the_zone_that_gives_half_of_lambda_percent": 36, "superconducting_temperature_K": 0.16, "superconducting_temperature_at_other_mu_star_K": {"0.10": 0.56, "0.16": 0}, "superconducting_temperature_anisotropic_K": 0.71, "superconducting_temperature_by_mcmillans_formula_K": 0.18, "superconducting_temperature_by_allen_and_dynes_formula_K": 0.18, "superconducting_gap_meV": 0.024, "london_penetration_depth_nm": 48, "coherence_length_nm": 5900, "sommerfeld_coefficient_with_phonon_enhancement_mJ_per_K2_per_mol_of_formula_units": 3.8, "states_of_both_spins_at_fermi_level_per_eV_per_atom": 0.15, "plasma_energy_eV": 4.8, "root_mean_square_fermi_speed_1e6_m_per_s": 0.9, "coupling_weighted_logarithmic_mean_phonon_energy_meV": 37, "coupling_weighted_root_mean_square_phonon_energy_meV": 43, "lambda_times_mean_square_phonon_energy_meV2": 640, "phonon_energy_below_which_half_of_lambda_lies_meV": 45, "highest_phonon_energy_meV": 73}, "structure": {"cell": {"a": 6.807, "b": 9.591, "c": 3.39}, "sites": [["Y", "2a", 0, 0, 0], ["Y", "4f", 0.25, 0.25, 0.5], ["Zr", "2b", 0.5, 0, 0], ["N", "4h", 0.2637, 0, 0.5], ["N", "4i", 0, 0.2587, 0]], "relaxed_in": "r²SCAN", "starting_structure": "a calculated one from the Alexandria database"}, "ground_state": {"method": "r²SCAN", "program": "dft", "energy_above_hull_meV_per_atom": 6, "magnetic_order": "none"}, "notes_on_the_results": {"notes": ["The anisotropic transition temperature is from equations that let the gap vary over the Fermi surface, and follow the density of states away from the Fermi level. At a quarter of that temperature, the middle 90% of the states at the Fermi level have gaps of 0.012 to 0.122 meV, a spread of 221% of their mean. With a transition under 1 K, that spread is unsure, and isn't among the values.", "With an eighth of the points on the mesh for the Fermi surface, λ comes out within 1%, and the transition within 0.1 K. The full mesh's density of states is within 3% of the converged one. The phonons' own mesh wasn't refined. At q = (0, 0, 0.5), q = (0, 1, 0.5) and q = (0.5, 0.5, 0) in the reciprocal axes of the cell that is given, where a distortion would double the primitive cell, the phonons are merely interpolated, so an instability there could be missed.", "A run warned that the anisotropic equations gave gaps of both signs. An assumed μ* can then stand for too little repulsion, so their transition temperature may be too high.", "The anisotropic transition temperature is over three times the isotropic one. It and the gaps' spread may rest on the coupling between a few states, which the mesh may not resolve."]}, "run_times": {"this_property": ["r²SCAN single point, 2 runs (8 atoms): 3 s (105 k-points) and 8 s (768 k-points) on 4 vCPUs (AMD EPYC 9R45).", "r²SCAN relaxation (8 atoms, 336 k-points, 4 steps): 9 s on 4 vCPUs (AMD EPYC 9R45).", "r²SCAN DFPT electron–phonon coupling with its ground state, Boltzmann resistivity and Eliashberg equations (8 atoms, 324 k-points, 12-point q-mesh, 6,144-point fine k- and q-mesh): 65 min on 60 vCPUs (Intel Xeon).", "Together these used 65 vCPU-hours."]}}